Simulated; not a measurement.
{"material": "amorphous SiO₂/largely crystalline HfO₂ with an oxide layer of 50% Na and 50% Nb", "family": "dipole layers between amorphous silica and largely crystalline hafnia", "design": {"dopant": "Na", "codopant": "Nb", "share": 50}, "added_cations_1e14_per_cm2": {"Na": 3.63, "Nb": 3.63}, "method": "Learned potentials made this structure. NEP89 quenched the two films, and PET-MAD relaxed them, and then, with every mass set to 25 u, melted the middle of the stack at 5000 K, held it at 3200 K for 4.5 ps, cooled it to 1400 K in 9 ps and then to 100 K, and relaxed it. r²SCAN at 500 eV (PAW, Γ point, dipole correction) then relaxed it for up to 12 steps, towards 0.12 eV/Å. Atoms tagged 0 stayed where the potentials put them, and those tagged 2 moved as one body. The undoped stacks' and crystalline oxides' values were calculated beforehand in the DFT code, with the same PAW files. A threshold shift is the vacuum step of a blank, which is the same stack with a layer of HfO₂, less this stack's.", "check_against_measurements": "This method missed its check: for six elements, differences between mean shifts were 0.32 V off, where 0.25 was allowed and predicting no change gives 0.44. That supports a large change's direction, and not its size. The other quantities are unchecked. No measured shift was compared for Na. No measured shift was compared for Nb.", "limits": "There is no silicon channel, gate metal or fixed charge, and the layer was put at the interface by hand. The potentials have no explicit long-range electrostatics. PET-MAD's energies favour large dipoles more than r²SCAN's do, so it probably exaggerates differences between layers. The slab's free faces can set its gap. The melt's height is fixed by an assumed volume for each oxide, which the added thickness mostly repeats.", "note": "This is one small glass. Its step scatters from glass to glass by 0.6 to 1.2 V, depending on the layer, so only the mean of many is a prediction. A state's shares are as the DFT code divides it among the atoms, and another division would give other shares.", "zero_of_the_shifts": "The blank only adds HfO₂ to HfO₂, which should shift nothing, yet its vacuum step lies 0.26 ± 0.05 V from that of the stack with no layer, for an unknown cause. So the zero of these shifts is unsure by about that much, and those from the blank were mostly more negative than the measured ones.", "threshold_shift_of_all_cells_V": {"mean": -1.181, "standard_error": 0.086, "cells": 126, "mean_from_the_stack_with_no_layer": -0.92}, "r2SCAN": {"vacuum_step_hafnia_less_silica_eV": 0.055, "slab_gap_eV": 3.411, "highest_filled_state_shares": {"O": 0.95, "Si": 0.0, "Hf": 0.05, "Na": 0.0, "Nb": 0.0}, "lowest_empty_state_shares": {"O": 0.33, "Si": 0.02, "Hf": 0.03, "Na": 0.0, "Nb": 0.62}, "threshold_shift_V": -1.73, "largest_force_left_eV_per_angstrom": 0.069, "dopants": {"Na": {"effective_coordination_number": 4.11, "oxygen_bond_angstrom": 2.38, "share_of_its_oxygens_on_Si": 0.62, "share_of_its_oxygens_on_Hf": 0.5}, "Nb": {"effective_coordination_number": 5.08, "oxygen_bond_angstrom": 1.935, "share_of_its_oxygens_on_Si": 0.24, "share_of_its_oxygens_on_Hf": 0.59}}, "Si_O_Si_bridges": 44, "oxygens_on_one_Si": 8, "O_O_bonds": 0}, "structure_from_the_learned_potentials": {"cell_angstrom": [10.5, 10.5, 29.0], "elements": "O O O Si O O O Si Si Si O O O O Si O O O O O O O O O O Si Si O O O Si Si O Si O O Si O O O Si Si Si O Si O O Si O O O O O O O O Si O Si O O Si Si O Si O Si Si O Si O O O Hf O O Hf O O Hf O O O Hf O O Hf Hf Hf O O Hf Hf O O O Hf Hf O O O O O O O Hf O Hf Hf Hf O O O O O O O Hf O O Hf O O Hf O Hf O O O Hf Hf O Hf O O O O O O O O Hf Hf O O O Na O O O O Nb O O Nb Na Nb O Nb Na O Na O O", "tags": "10011101101011011000001010011010111000100000101001110010001011000011011122122111111212222111221121222212211112121222111122112111111121211222212111111111111111111111", "positions_angstrom": [[6.11, 9.946, 12.394], [8.244, 7.063, 5.22], [1.873, 1.411, 7.039], [1.805, 6.381, 11.827], [0.403, 5.653, 12.174], [2.224, 6.263, 10.259], [1.326, 9.439, 7.308], [7.02, 6.327, 10.937], [10.356, 2.882, 9.621], [7.905, 9.722, 8.515], [6.017, 3.025, 9.938], [9.821, 8.393, 6.498], [6.61, 7.882, 10.761], [1.45, 3.142, 12.313], [4.308, 3.884, 6.428], [2.851, 1.283, 11.226], [3.15, 5.859, 12.592], [9.495, 9.501, 8.845], [7.973, 9.884, 5.305], [5.726, 4.216, 5.705], [7.394, 2.097, 5.572], [3.8, 10.243, 7.533], [2.201, 2.395, 15.985], [7.485, 3.846, 7.622], [7.431, 5.844, 9.444], [7.238, 3.66, 6.009], [0.405, 1.994, 6.788], [1.427, 3.132, 9.726], [3.68, 3.705, 10.721], [1.698, 5.361, 7.775], [2.111, 8.943, 13.284], [2.68, 9.256, 8.156], [5.305, 4.648, 13.757], [3.284, 10.289, 10.833], [9.922, 2.107, 11.019], [7.784, 0.582, 7.634], [1.443, 4.853, 6.244], [3.001, 4.612, 5.734], [5.665, 5.563, 11.416], [8.394, 4.509, 5.23], [8.338, 4.94, 8.479], [3.43, 1.327, 7.429], [1.965, 6.646, 8.714], [0.536, 7.417, 8.771], [6.151, 9.412, 10.889], [4.382, 4.26, 8.032], [9.356, 4.151, 9.488], [0.031, 8.687, 7.901], [7.431, 8.528, 7.477], [2.295, 9.698, 9.691], [3.246, 9.592, 12.303], [1.091, 9.811, 14.126], [0.649, 3.451, 6.152], [0.347, 5.81, 5.441], [7.213, 10.156, 9.892], [4.195, 2.248, 6.341], [9.213, 5.822, 5.756], [9.158, 5.789, 7.383], [4.783, 5.83, 12.792], [9.852, 1.128, 5.908], [1.394, 7.884, 12.307], [2.368, 2.814, 11.017], [8.248, 0.815, 6.081], [3.086, 7.684, 8.095], [8.273, 8.459, 6.061], [10.147, 2.132, 8.184], [9.446, 5.46, 12.901], [4.587, 3.284, 9.37], [3.798, 1.894, 8.901], [10.391, 2.66, 12.574], [5.267, 7.315, 13.233], [4.731, 9.856, 10.249], [9.194, 1.09, 21.504], [5.27, 9.926, 22.205], [5.195, 4.343, 17.567], [3.996, 2.784, 23.403], [5.469, 6.247, 21.892], [4.375, 0.143, 14.607], [4.802, 6.085, 19.834], [1.286, 3.372, 17.774], [9.509, 7.93, 20.992], [4.538, 0.603, 17.967], [2.576, 9.008, 19.315], [2.89, 7.809, 23.149], [3.467, 7.324, 17.8], [1.102, 4.46, 21.71], [5.363, 2.714, 21.862], [7.824, 1.047, 23.04], [0.432, 6.456, 21.692], [8.385, 5.642, 18.516], [6.944, 9.14, 14.703], [0.751, 0.817, 15.504], [2.65, 4.463, 23.012], [3.451, 9.764, 23.598], [8.932, 3.915, 21.158], [7.546, 3.874, 15.874], [0.031, 2.658, 21.969], [6.266, 0.745, 19.142], [6.069, 8.195, 22.694], [6.918, 6.034, 23.39], [3.856, 4.367, 21.367], [6.384, 4.432, 21.485], [5.333, 2.536, 15.567], [8.784, 9.568, 23.003], [1.195, 8.404, 22.24], [8.921, 3.693, 19.1], [3.122, 8.202, 14.302], [8.564, 5.523, 16.316], [9.379, 0.1, 18.169], [8.045, 7.668, 22.564], [0.405, 0.037, 19.626], [9.192, 2.717, 23.522], [8.1, 9.74, 19.525], [1.519, 2.793, 23.574], [1.62, 6.218, 23.453], [1.174, 0.801, 22.034], [5.44, 2.57, 19.717], [3.933, 1.279, 16.171], [0.515, 1.368, 17.591], [7.206, 7.045, 20.822], [10.281, 9.897, 21.441], [3.923, 7.837, 21.491], [9.363, 5.983, 14.439], [4.09, 4.189, 19.237], [6.207, 0.104, 23.78], [8.285, 7.643, 19.202], [6.303, 7.881, 18.362], [8.443, 7.661, 16.777], [8.137, 1.851, 18.607], [4.476, 8.005, 19.428], [2.214, 0.44, 18.653], [0.214, 3.11, 19.564], [7.956, 4.36, 22.888], [2.77, 2.365, 18.879], [6.487, 0.985, 21.476], [9.561, 10.48, 16.135], [7.023, 10.254, 17.252], [6.717, 2.799, 23.37], [9.348, 6.093, 22.9], [3.873, 0.987, 21.526], [4.075, 6.075, 23.411], [1.368, 7.586, 18.374], [2.749, 1.183, 23.173], [10.122, 8.519, 18.32], [8.251, 6.117, 11.981], [4.92, 8.31, 15.912], [9.975, 8.316, 15.139], [3.777, 5.482, 15.584], [10.38, 1.74, 13.878], [0.847, 6.393, 19.764], [1.358, 7.166, 16.334], [3.221, 7.128, 15.949], [2.31, 10.364, 16.698], [5.414, 9.66, 20.118], [6.765, 8.486, 16.572], [7.623, 1.543, 15.693], [5.229, 9.102, 13.954], [2.486, 4.85, 18.234], [5.674, 4.451, 15.786], [7.708, 1.958, 9.434], [6.622, 6.184, 15.944], [5.803, 3.137, 12.146], [9.958, 4.138, 17.219], [9.295, 3.838, 12.842]]}, "structure_after_r2SCAN": {"cell_angstrom": [10.5, 10.5, 29.0], "elements": "O O O Si O O O Si Si Si O O O O Si O O O O O O O O O O Si Si O O O Si Si O Si O O Si O O O Si Si Si O Si O O Si O O O O O O O O Si O Si O O Si Si O Si O Si Si O Si O O O Hf O O Hf O O Hf O O O Hf O O Hf Hf Hf O O Hf Hf O O O Hf Hf O O O O O O O Hf O Hf Hf Hf O O O O O O O Hf O O Hf O O Hf O Hf O O O Hf Hf O Hf O O O O O O O O Hf Hf O O O Na O O O O Nb O O Nb Na Nb O Nb Na O Na O O", "tags": "10011101101011011000001010011010111000100000101001110010001011000011011122122111111212222111221121222212211112121222111122112111111121211222212111111111111111111111", "positions_angstrom": [[6.104, 9.994, 12.351], [8.244, 7.063, 5.22], [1.873, 1.411, 7.039], [1.78, 6.386, 11.793], [0.357, 5.68, 12.088], [2.236, 6.245, 10.238], [1.326, 9.439, 7.308], [6.968, 6.367, 10.872], [10.355, 2.893, 9.608], [7.905, 9.722, 8.515], [6.014, 3.027, 9.936], [9.821, 8.393, 6.498], [6.583, 7.925, 10.677], [1.409, 3.174, 12.288], [4.308, 3.884, 6.428], [2.808, 1.301, 11.212], [3.113, 5.854, 12.562], [9.495, 9.501, 8.845], [7.973, 9.884, 5.305], [5.726, 4.216, 5.705], [7.394, 2.097, 5.572], [3.8, 10.243, 7.533], [2.158, 2.418, 15.866], [7.485, 3.846, 7.622], [7.421, 5.873, 9.393], [7.238, 3.66, 6.009], [0.405, 1.994, 6.788], [1.422, 3.164, 9.706], [3.67, 3.707, 10.714], [1.698, 5.361, 7.775], [2.097, 8.958, 13.211], [2.68, 9.256, 8.156], [5.336, 4.698, 13.643], [3.285, 10.326, 10.8], [9.913, 2.099, 10.982], [7.784, 0.582, 7.634], [1.443, 4.853, 6.244], [3.001, 4.612, 5.734], [5.593, 5.612, 11.291], [8.394, 4.509, 5.23], [8.338, 4.94, 8.479], [3.43, 1.327, 7.429], [1.965, 6.646, 8.714], [0.536, 7.417, 8.771], [6.14, 9.456, 10.858], [4.382, 4.26, 8.032], [9.354, 4.159, 9.482], [0.031, 8.687, 7.901], [7.431, 8.528, 7.477], [2.286, 9.721, 9.676], [3.252, 9.596, 12.245], [1.073, 9.86, 14.002], [0.649, 3.451, 6.152], [0.347, 5.81, 5.441], [7.225, 10.191, 9.882], [4.195, 2.248, 6.341], [9.213, 5.822, 5.756], [9.158, 5.789, 7.383], [4.755, 5.862, 12.7], [9.852, 1.128, 5.908], [1.38, 7.9, 12.232], [2.346, 2.838, 11.01], [8.248, 0.815, 6.081], [3.086, 7.684, 8.095], [8.273, 8.459, 6.061], [10.147, 2.132, 8.184], [9.402, 5.487, 12.819], [4.582, 3.286, 9.375], [3.798, 1.894, 8.901], [10.349, 2.682, 12.529], [5.23, 7.359, 13.109], [4.73, 9.917, 10.199], [9.153, 1.077, 21.394], [5.23, 9.914, 22.095], [5.175, 4.308, 17.456], [3.956, 2.771, 23.292], [5.429, 6.234, 21.782], [4.326, 0.159, 14.522], [4.768, 6.077, 19.715], [1.256, 3.373, 17.67], [9.472, 7.91, 20.886], [4.551, 0.623, 17.83], [2.544, 9.004, 19.193], [2.849, 7.797, 23.039], [3.454, 7.327, 17.692], [1.061, 4.447, 21.599], [5.323, 2.701, 21.752], [7.783, 1.034, 22.93], [0.392, 6.443, 21.582], [8.357, 5.638, 18.411], [6.916, 9.19, 14.634], [0.73, 0.825, 15.421], [2.609, 4.45, 22.902], [3.41, 9.752, 23.487], [8.891, 3.906, 21.042], [7.537, 3.872, 15.77], [-0.009, 2.645, 21.859], [6.248, 0.744, 19.046], [6.028, 8.182, 22.584], [6.878, 6.022, 23.28], [3.815, 4.354, 21.256], [6.343, 4.42, 21.375], [5.3, 2.549, 15.382], [8.743, 9.555, 22.892], [1.155, 8.392, 22.129], [8.886, 3.686, 18.998], [3.09, 8.214, 14.232], [8.55, 5.515, 16.232], [9.358, 0.101, 18.071], [8.004, 7.656, 22.454], [0.378, 0.042, 19.527], [9.152, 2.704, 23.412], [8.097, 9.729, 19.446], [1.478, 2.78, 23.464], [1.579, 6.206, 23.343], [1.133, 0.788, 21.924], [5.413, 2.563, 19.61], [3.905, 1.326, 16.072], [0.491, 1.365, 17.488], [7.161, 7.039, 20.706], [10.24, 9.884, 21.331], [3.883, 7.824, 21.381], [9.348, 6.006, 14.351], [4.059, 4.184, 19.131], [6.167, 0.091, 23.67], [8.259, 7.64, 19.112], [6.284, 7.877, 18.255], [8.439, 7.651, 16.677], [8.114, 1.841, 18.505], [4.454, 8.0, 19.32], [2.179, 0.434, 18.551], [0.177, 3.097, 19.449], [7.915, 4.348, 22.777], [2.748, 2.354, 18.753], [6.446, 0.973, 21.366], [9.554, 10.466, 16.033], [7.034, 10.23, 17.173], [6.677, 2.787, 23.26], [9.308, 6.08, 22.79], [3.833, 0.975, 21.416], [4.034, 6.062, 23.301], [1.34, 7.578, 18.264], [2.708, 1.17, 23.063], [10.116, 8.524, 18.217], [8.192, 6.147, 11.922], [4.909, 8.29, 15.811], [9.943, 8.336, 15.032], [3.782, 5.469, 15.468], [10.305, 1.761, 13.82], [0.814, 6.391, 19.649], [1.336, 7.143, 16.221], [3.196, 7.103, 15.857], [2.3, 10.383, 16.585], [5.386, 9.654, 20.002], [6.761, 8.468, 16.474], [7.585, 1.517, 15.58], [5.193, 9.12, 13.904], [2.466, 4.848, 18.117], [5.66, 4.457, 15.684], [7.715, 1.954, 9.457], [6.604, 6.187, 15.853], [5.812, 3.101, 12.16], [9.938, 4.146, 17.113], [9.247, 3.865, 12.744]]}, "run_times": ["melt and quench of 2 cells with the learned potential PET-MAD, 64 runs (164 atoms): 2,143 to 8,063 s each on 4 vCPUs (AMD EPYC, Intel Xeon).", "r²SCAN relaxation, 127 runs (164 atoms): 98 to 1,112 s each on 16 vCPUs (AMD EPYC, Intel Xeon).", "HSE06 single point, 3 runs (164 atoms): 463 to 929 s each on 16 vCPUs (AMD EPYC, Intel Xeon)."]}